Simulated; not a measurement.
{"formula": "Mn6Ni16As7", "space_group": "Fm-3m", "property": "optical response and colour of a metal", "method": {"name": "r²SCAN", "program": "dft", "known_error": "In our tests on 21 metals, its reflectance near 633 nm missed the measured one by 4 percentage points in the median, but by 19 to 28 in copper, TiN and AuAl₂, and in an earlier test by 38 in VN."}, "notes": ["The spectrum is that of independent particles, without local fields or spin–orbit coupling. The free electrons' damping isn't calculated, but taken as 0.1 eV. The transitions between bands are smeared by 0.1 eV, and their lifetimes, which would smooth peaks and dips, are left out.", "A reflectance is a flat surface's at normal incidence, and the colour is that of its mirror reflection in daylight. They and ε are means over polarisations. The film is free-standing and has that mean ε, and the sunlight is AM1.5G. The sphere is far smaller than the wavelength, and a value for a range is a mean over photon energy.", "These are the figures of the magnetic order that is given, and can change much with that order. The plasma energy and colour can be far off if the moments are false.", "The lowest plasmon is taken as the first energy at which ε₁ rises through zero with an ε₂ under 2, or under 5 if that zero is sharp. The strongest peak of energy loss can lie far higher. Over 8 eV ε₁ often grazes zero, so the plasmon can be many eV wide, and another zero could have counted. Its energy hasn't been tested against measurement.", "The remaining notes are on the crystal's structure and ground state.", "r²SCAN can give a metal moments that are too large, or that the real one lacks, and can choose the wrong order."], "caution": "The crystal's structure or ground state is in some doubt; see the notes after the results.", "values": {"unscreened_plasma_energy_of_free_electrons_eV": 2.31, "lowest_plasmon_eV": 19.38, "interband_onset_eV": null, "reflectance_percent": {"450 nm": 48, "550 nm": 48, "633 nm": 52, "650 nm": 53}, "permittivity_at_633_nm": {"ε1": -1.3, "ε2": 16}, "interband_ε2": {"0.5 eV": 69, "0.75 eV": 59, "1 eV": 44, "1.25 eV": 35, "1.5 eV": 24, "2 eV": 16, "3 eV": 13, "5 eV": 6.2}, "plasmonic_quality_−ε1/ε2_at_633_nm": 0.08, "colour_CIELAB": {"L*": 75, "a*": 3, "b*": 1, "C*": 3}, "sunlight_absorbed_by_an_opaque_piece_percent": 43, "daylight_through_a_10_nm_film_percent": 29, "absorption_of_a_small_sphere_in_water_um2_per_um3": {"400 to 700 nm": 17, "700 to 1350 nm": 5.1}, "mean_interband_ε2_from_800_to_2500_nm": 45}, "structure": {"cell": {"a": 11.264}, "sites": [["Mn", "24e", 0.3138, 0, 0], ["Ni", "32f", 0.1178, 0.1178, 0.1178], ["Ni", "32f", 0.3343, 0.3343, 0.3343], ["As", "4a", 0, 0, 0], ["As", "24d", 0, 0.25, 0.25]], "relaxed_in": "r²SCAN", "starting_structure": "a measured one from the Crystallography Open Database"}, "ground_state": {"method": "r²SCAN", "program": "dft", "energy_above_hull_meV_per_atom": 4, "magnetic_order": "ferromagnetic", "kind_of_order_is_decided_in_this_method": false}, "notes_on_the_results": {"notes": ["The DFT code found the electrons' ground state again for the spectrum, with its own PAW datasets, at the structure that an earlier build had relaxed. The spectrum's ε₁ includes, at each photon energy, the part from the empty bands above those that are summed, and from the atoms' cores where their datasets allow that.", "The mean ε₁ first rises through zero at 0.45 eV, but with an ε₂ of 77 that is too damped to count as a plasmon. The lowest zero that is sharp, or has little loss, is the plasmon at 19.38 eV.", "The mean ε₂ of the transitions between bands is already over 1 at 0.3 eV, the lowest energy that is looked at, so no onset is given. A clear window, in which it stays under 1 just above the plasmon, is looked for only where the plasmon lies under 5 eV.", "The absorption of a small sphere of it in water has no strong, clear peak between 0.5 and 5 eV, but rises to 62 μm² per μm³ by 5 eV. The sphere's plasmon needs ε₁ near −3.5 and a small ε₂.", "The remaining notes are on the crystal's structure and ground state.", "The magnetic order is undecided, since the lowest states are too close to rank with confidence."]}, "run_times": {"this_property": ["r²SCAN single point with independent-particle optics (29 atoms, 8×8×8 k-mesh, 224 empty bands, k·p interpolation between the k-points, spin-polarised): 3.8 min on 16 vCPUs (Intel Xeon)."]}}